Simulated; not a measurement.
{"formula": "MgPdPt4Sb", "space_group": "P4/mmm", "property": "electron–phonon coupling and superconductivity", "method": {"name": "Harmonic phonons and their coupling to the electrons by linear response in r²SCAN, without spin–orbit coupling, and then the isotropic Eliashberg equations, with an assumed μ* of 0.13, the conventional value (arXiv:cond-mat/9604124), which we take at the phonons' root mean square energy", "program": "dft", "known_error": "In our tests on 39 superconductors it gave 0.3 to 5.5 times the measured transition temperature, and typically 1.3 times, on 20 its λ was typically 1.5 times the value inferred from experiment, and a few metals that hardly superconduct, or don't, got transitions of up to 12 K."}, "notes": ["The mesh of phonons stands for a supercell 12 Å wide. The electrons' smearing of 0.4 eV, with which the phonons were calculated, can hide a weak charge-density wave. For the sums over the Fermi surface, the phonons and their coupling were interpolated onto a much denser mesh.", "Spin–orbit coupling is left out, which may matter with Pt.", "A transition temperature of zero means that none was found down to 0.1 K."], "caution": "Some of these results are doubtful; see the notes after them.", "structure": {"cell": {"a": 3.959, "c": 7.55}, "sites": [["Mg", "1a", 0, 0, 0], ["Pd", "1c", 0.5, 0.5, 0], ["Pt", "4i", 0, 0.5, 0.261], ["Sb", "1d", 0.5, 0.5, 0.5]], "relaxed_in": "r²SCAN", "starting_structure": "a calculated one from the Open Quantum Materials Database"}, "values": {"electron_phonon_coupling_lambda": 0.2, "lambda_by_the_element_that_moves": {"Mg": 0.01, "Pd": 0.02, "Pt": 0.15, "Sb": 0.02}, "three_lowest_branches_share_of_lambda_percent": 32, "most_strongly_coupled_share_of_the_zone_that_gives_half_of_lambda_percent": 43, "superconducting_temperature_K": 0.0, "superconducting_temperature_at_other_mu_star_K": {"0.10": 0, "0.16": 0}, "superconducting_temperature_anisotropic_K": 0.0, "sommerfeld_coefficient_with_phonon_enhancement_mJ_per_K2_per_mol_of_formula_units": 6.3, "states_of_both_spins_at_fermi_level_per_eV_per_atom": 0.32, "plasma_energy_eV": 4.8, "root_mean_square_fermi_speed_1e6_m_per_s": 0.69, "coupling_weighted_logarithmic_mean_phonon_energy_meV": 11, "coupling_weighted_root_mean_square_phonon_energy_meV": 14, "lambda_times_mean_square_phonon_energy_meV2": 37, "phonon_energy_below_which_half_of_lambda_lies_meV": 11, "highest_phonon_energy_meV": 34}, "ground_state": {"method": "r²SCAN", "program": "dft", "energy_above_hull_meV_per_atom": 18, "magnetic_order": "none"}, "notes_on_the_results": {"notes": ["With an eighth of the points on the mesh for the Fermi surface, λ comes out within 1%. The full mesh's density of states is within 3% of the converged one. The phonons' own mesh wasn't refined. At q = (0.5, 0, 0), q = (0.5, 0, 0.5), q = (0.5, 0.5, 0) and q = (0.5, 0.5, 0.5) in the reciprocal axes of the cell that is given, where a distortion would double the primitive cell, the phonons are merely interpolated, so an instability there could be missed."]}, "run_times": {"this_property": ["r²SCAN single point, 2 runs (7 atoms): 3 s (72 k-points) and 11 s (810 k-points) on 4 vCPUs (AMD EPYC).", "r²SCAN relaxation (7 atoms, 300 k-points, 3 steps): 8 s on 4 vCPUs (AMD EPYC).", "r²SCAN DFPT electron–phonon coupling with its ground state, Boltzmann resistivity and Eliashberg equations (7 atoms, 486 k-points, 18-point q-mesh, 9,216-point fine k- and q-mesh): 6.5 min on 60 vCPUs (Intel Xeon).", "Together these used 6.6 vCPU-hours."]}}